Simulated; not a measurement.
{"formula": "AgCuHgGeS4", "space_group": "I-4", "property": "quasiparticle band gap", "method": {"name": "G₀W₀ from HSE06 with the DFT code's correction for the incomplete basis, without phonons or spin–orbit coupling, but for the values that name the coupling", "program": "The DFT code, with the basis correction from", "known_error": "In our tests on 40 compounds of Cu, G₀W₀ from HSE06 with the basis correction and the self-energy's diagonal alone missed 27 measured band gaps by 0.2 eV on average (by 5% in the median) and by 0.9 at worst, and was too wide in 20 and too narrow in 7. It lay from 0.15 eV above to 0.96 eV above the 13 measured optical gaps, which excitons can lower, and differed from them by 14% in the median. Spin–orbit coupling was included in 1 of those tests."}, "notes": ["For the gap with spin–orbit coupling, each band edge is moved as the coupling moves it in r²SCAN."], "structure": {"cell": {"a": 5.632, "c": 10.804}, "sites": [["Ag", "2a", 0, 0, 0], ["Cu", "2b", 0, 0, 0.5], ["Hg", "2c", 0, 0.5, 0.25], ["Ge", "2d", 0, 0.5, 0.75], ["S", "8g", 0.2051, 0.2579, 0.6237]], "relaxed_in": "r²SCAN", "starting_structure": "a calculated one from the Open Quantum Materials Database"}, "values": {"band_gap_eV": 1.32, "gap_type": "direct", "valence_top_at": "Γ", "conduction_bottom_at": "Γ", "least_direct_gap_eV": 1.32, "numerical_error_eV": 0.25, "quasiparticle_weight_at_valence_top": 0.75, "quasiparticle_weight_at_conduction_bottom": 0.79, "gap_between_the_same_states_in_HSE06_eV": 1.04, "gap_between_the_same_states_with_bare_exchange_eV": 7.6, "band_gap_with_spin_orbit_eV": 1.29, "least_direct_gap_with_spin_orbit_eV": 1.29}, "ground_state": {"method": "r²SCAN", "program": "dft", "energy_above_hull_meV_per_atom": 6, "band_gap_eV": 0.28, "band_gap_with_spin_orbit_eV": 0.25, "magnetic_order": "none"}, "notes_on_the_results": {"notes": ["On 75 k-points, with the screening and the empty bands cut off at 100 eV, G₀W₀'s gap is an unconverged 0.96 eV between the final edge states. Extrapolating the mesh, from 32 and 75 points, changes that by +0.03 eV. The DFT code's own correction for the incomplete basis, taken from two further runs on that finer mesh, one without it and one with it and with the program's own choice of bands and screening cutoff, changes it by +0.32 eV. The numerical error is about ±0.25 eV, mostly from the basis. The basis's share of that error isn't measured for this crystal, but is taken as 40% of the correction, and at least 0.25 eV.", "The compact d levels of Ag and Cu converge very slowly with the basis in GW, so where they form a band edge, the gap rests on the DFT code's correction for that basis, and may be off by a few tenths of an eV.", "With the coupling, r²SCAN's least direct gap is 0.25 eV. Its bands are taken not to be inverted, since the states on the gap's two sides don't exchange their weights on the elements.", "As is usual, this G₀W₀ takes only the self-energy's diagonal, and linearises the quasiparticle equation. The weights Z are from the runs without the basis correction.", "The DFT code gives the quasiparticle levels and their correction for the basis, and our own scripts extrapolate them in k-points and interpolate them onto a denser mesh of k-points."]}, "run_times": {"this_property": ["G₀W₀@HSE06 quasiparticle energies with their ground state (8 atoms, 32 k-points, 437 bands, 100 eV screening cutoff): 85 s on 4 vCPUs (AMD EPYC).", "G₀W₀@HSE06 quasiparticle energies with their ground state (8 atoms, 75 k-points, 437 bands, 100 eV screening cutoff): 71 s on 16 vCPUs (AMD EPYC).", "r²SCAN single point with band energies, 2 runs (8 atoms): 12 s (128 k-points, bands at 12 k-points) and 12 s (5×5×5 k-mesh, bands at 8 k-points) on 4 vCPUs (AMD EPYC).", "G₀W₀@HSE06 quasiparticle energies without the basis correction, with their ground state (8 atoms, 75 k-points, 437 bands, 100 eV screening cutoff): 5.7 min on 4 vCPUs (Intel Xeon).", "G₀W₀@HSE06 quasiparticle energies with the basis correction, with their ground state (8 atoms, 75 k-points, 275 bands, 100 eV screening cutoff): 5.2 min on 4 vCPUs (Intel Xeon).", "r²SCAN+SOC single point with band energies, 2 runs (8 atoms, 5×5×5 k-mesh): 11 s (bands at 8 k-points) and 12 s (with a search for the band edges over many further k-points) on 16 vCPUs (AMD EPYC).", "Together these used 76 vCPU-minutes."]}}